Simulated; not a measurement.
{"formula": "Li4SrCaSi2O8", "space_group": "Pbcm", "property": "electric field gradients and quadrupole couplings", "method": {"name": "r²SCAN", "program": "dft", "known_error": "In our tests on 74 crystals, 83 quadrupole couplings of various elements lay typically 10% from the measured ones, and within 25% four times in five, though small ones can be far off."}, "notes": ["The gradients are for atoms at rest. Vzz is the tensor's principal value of largest size. A coupling is the size of eQVzz/h, for the isotope's tabulated quadrupole moment Q (Stone, IAEA, INDC(NDS)-0833, 2021). A site's number counts its element's sites in the structure's order.", "The remaining notes are on the crystal's structure and ground state.", "The gap in r²SCAN is typically 20 to 30% too narrow, by our tests."], "caution": "Some of these results are doubtful; see the notes after them.", "structure": {"cell": {"a": 4.975, "b": 9.911, "c": 14.031}, "sites": [["Li", "8e", 0.0162, 0.2236, 0.1281], ["Li", "8e", 0.458, 0.5032, 0.628], ["Sr", "4d", 0.4454, 0.7317, 0.25], ["Ca", "4a", 0, 0, 0], ["Si", "4c", 0.5173, 0.25, 0], ["Si", "4d", 0.0255, 0.4753, 0.25], ["O", "4d", 0.0791, 0.3114, 0.25], ["O", "4d", 0.2983, 0.0001, 0.25], ["O", "8e", 0.1661, 0.5448, 0.1555], ["O", "8e", 0.2894, 0.6648, 0.5733], ["O", "8e", 0.3215, 0.1506, 0.0617]], "relaxed_in": "r²SCAN", "starting_structure": "a calculated one from the Materials Project"}, "values": {"sites": {"Li1": {"Vzz_1e21_V_per_m2": -0.122, "asymmetry": 0.78, "Vzz_axis": "at 22° to its shortest bond (to O)", "isotope": "7Li", "quadrupole_coupling_size_MHz": 0.118, "highest_NQR_line_MHz": 0.065}, "Li2": {"Vzz_1e21_V_per_m2": 0.09, "asymmetry": 0.81, "Vzz_axis": "at 58° to its shortest bond (to O)", "isotope": "7Li", "quadrupole_coupling_size_MHz": 0.087, "highest_NQR_line_MHz": 0.048}, "Sr": {"Vzz_1e21_V_per_m2": 5.64, "asymmetry": 0.41, "isotope": "87Sr", "quadrupole_coupling_size_MHz": 41.6, "highest_NQR_line_MHz": 6.84}, "Ca": {"Vzz_1e21_V_per_m2": -3.03, "asymmetry": 0.23, "isotope": "43Ca", "quadrupole_coupling_size_MHz": 2.99, "highest_NQR_line_MHz": 0.637}, "Si1": {"Vzz_1e21_V_per_m2": 0.57, "asymmetry": 0.89}, "Si2": {"Vzz_1e21_V_per_m2": -0.83, "asymmetry": 0.53}, "O1": {"Vzz_1e21_V_per_m2": 4.09, "asymmetry": 0.0, "isotope": "17O", "quadrupole_coupling_size_MHz": 2.53, "highest_NQR_line_MHz": 0.76}, "O2": {"Vzz_1e21_V_per_m2": 4.51, "asymmetry": 0.39, "isotope": "17O", "quadrupole_coupling_size_MHz": 2.79, "highest_NQR_line_MHz": 0.815}, "O3": {"Vzz_1e21_V_per_m2": 4.3, "asymmetry": 0.44, "isotope": "17O", "quadrupole_coupling_size_MHz": 2.66, "highest_NQR_line_MHz": 0.771}, "O4": {"Vzz_1e21_V_per_m2": 3.55, "asymmetry": 0.09, "isotope": "17O", "quadrupole_coupling_size_MHz": 2.2, "highest_NQR_line_MHz": 0.658}, "O5": {"Vzz_1e21_V_per_m2": 3.49, "asymmetry": 0.47, "isotope": "17O", "quadrupole_coupling_size_MHz": 2.16, "highest_NQR_line_MHz": 0.623}}}, "ground_state": {"method": "r²SCAN", "program": "dft", "energy_above_hull_meV_per_atom": 0, "magnetic_order": "none"}, "notes_on_the_results": {"notes": ["Where the asymmetry is near 1, Vzz's sign and axis say little."]}, "run_times": {"this_property": ["r²SCAN single point with electric field gradients (64 atoms, 60 k-points): 24 s on 16 vCPUs (AMD EPYC)."]}}